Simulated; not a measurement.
{"material": "amorphous Si₅₈Al₂₄Zr₁₈ oxynitride with 43% N", "family": "silicate glasses and oxynitrides", "design": {"base": "Si", "second": "Zr", "second_percent": 18, "third": "Al", "third_percent": 24, "fourth": null, "fourth_percent": 0, "nitrogen": 43}, "nominal_atomic_percent": {"Al": 9.42, "N": 26.12, "O": 34.62, "Si": 22.77, "Zr": 7.07}, "method": "One cell of this glass, which learned potentials quenched from the melt and DFT then relaxed. One cell's values scatter about the glass's. Springs kept the hot anions from pairing. So fast a quench leaves more disorder than a real glass has, and the composition may really crystallise or unmix. VASP then calculated the cells in r²SCAN+rVV10 at one k-point, without spin. A cell counts as relaxed if no force is over 0.15 eV/Å. A learned potential proposes how the ions follow a strain or a field, and directions in which it slides are pinned. That can leave one cell's modulus a fifth too high. The moduli are Voigt's averages, an upper bound. Neighbours are counted within 1.32 times the cation's usual distance to its three nearest anions, and their means are over the cations. The mean bond length averages each kind of bond's median. The formation energy is from the elements' crystals and molecules, whose runs had their own cutoff and k-meshes, with no correction. The electrons' responses are plain r²SCAN's. The spectrum is of independent electrons on a finer mesh, with the empty bands raised by HSE06's shift. Tauc's line is fitted where α is 30,000 to 200,000 per cm, and no gap is given where it ends well below the cells' lowest transitions. The index is at 633 nm, from ε∞ in a finite field, with that spectrum's dispersion.", "check_against_measurements": {"summary": "Against measurements on dense films and bulk glasses of oxides and oxynitrides, this method's mean error, and its root-mean-square error in a change, were: density 1% low and 5% (45 cases); Young's modulus 18% low and 21% (29 cases); index 1% high and 3% (34 cases); dielectric constant κ 3% low and 37% (76 cases); Tauc gap 13% low and 23% (31 cases, and 1 with no value). Over amorphous materials of all sorts, they were 1% high and 2% for 50 bond lengths, and 1% high and 13% for 53 coordination numbers. No formation energy or thermal conductivity was compared.", "properties": {"density": {"bar": "met", "least_change_taken_as_resolved": "12%"}, "Young's modulus": {"bar": "missed, with an error in a change of 21% (23% among films), against a bar of 11% and 64% for predicting no change", "least_change_taken_as_resolved": "26%"}, "refractive index": {"bar": "missed, with an error in a change of 4.1% among films, against a bar of 3.5% and 19% for predicting no change", "least_change_taken_as_resolved": "7%"}, "dielectric constant κ": {"bar": "missed, with an error in a change of 37% (45% among films), against a bar of 15% and 90% for predicting no change", "least_change_taken_as_resolved": "57%"}, "Tauc gap": {"bar": "missed, with an error in a change of 23%, against a bar of 9% and 39% for predicting no change", "least_change_taken_as_resolved": "26%"}, "mean bond length": {"bar": "missed, with an error in a change of 2.7% among films, against a bar of 2% and 22% for predicting no change", "least_change_taken_as_resolved": "4%"}, "mean coordination number": {"bar": "missed, with an error in a change of 13% (15% among films), against a bar of 10% and 69% for predicting no change", "least_change_taken_as_resolved": "17%"}}}, "atoms_in_the_cell": {"Al": 9, "N": 27, "O": 35, "Si": 24, "Zr": 7}, "density_g_per_cm3": 3.348, "youngs_modulus_gpa": 158.897, "mean_coordination": 4.3, "mean_bond_length_angstrom": 1.822, "formation_energy_ev_per_atom": -2.248, "bulk_modulus_gpa": 117.087, "shear_modulus_gpa": 62.37, "failures": [], "structure_from_the_learned_potential": {"cubic_cell_side_angstrom": 10.735, "positions_angstrom": {"Al": [[0.344, 2.817, 3.826], [3.219, 8.852, 2.402], [10.173, 7.927, 8.357], [2.988, 4.929, 10.338], [6.599, 5.381, 6.782], [4.035, 2.517, 0.653], [8.183, 9.907, 8.275], [7.787, 7.066, 10.174], [3.834, 4.874, 4.783]], "N": [[1.243, 0.061, 5.755], [6.219, 7.166, 7.261], [7.776, 8.256, 3.554], [9.857, 9.503, 7.438], [6.187, 6.111, 9.758], [9.635, 9.473, 1.885], [0.56, 0.002, 10.65], [9.857, 1.556, 6.986], [10.56, 6.835, 6.864], [10.472, 6.756, 1.861], [8.17, 1.545, 0.957], [4.917, 7.864, 2.351], [0.398, 4.175, 2.631], [7.195, 4.242, 5.263], [0.286, 8.568, 4.138], [6.584, 1.763, 5.936], [2.112, 8.14, 6.047], [0.394, 7.604, 9.927], [1.303, 2.071, 8.823], [9.343, 2.835, 9.404], [9.147, 10.494, 5.19], [2.837, 4.395, 8.547], [7.15, 3.579, 10.134], [2.466, 5.505, 5.917], [9.083, 5.727, 10.265], [6.761, 10.307, 1.979], [3.683, 6.97, 8.184]], "O": [[8.045, 4.866, 7.83], [0.996, 5.049, 0.089], [4.576, 3.885, 10.364], [2.221, 2.637, 6.477], [3.533, 6.314, 0.584], [1.905, 2.115, 4.021], [3.584, 9.557, 0.806], [6.828, 9.831, 7.055], [2.365, 9.357, 8.551], [3.623, 5.67, 3.228], [7.416, 8.096, 0.856], [6.129, 6.232, 3.958], [4.079, 1.893, 8.139], [4.716, 3.414, 4.363], [7.611, 0.635, 9.189], [5.743, 5.188, 1.495], [8.699, 5.292, 3.191], [3.008, 1.327, 10.713], [5.563, 8.631, 4.958], [1.575, 8.549, 1.778], [0.649, 2.353, 0.756], [4.425, 9.317, 7.053], [10.698, 4.099, 7.687], [5.393, 1.79, 1.384], [4.816, 4.955, 6.585], [7.007, 2.144, 3.43], [2.754, 3.729, 1.106], [3.833, 0.852, 5.511], [0.161, 5.961, 4.571], [9.974, 3.418, 5.048], [2.848, 9.616, 3.87], [9.974, 1.548, 3.295], [5.498, 8.642, 9.499], [8.427, 8.253, 9.026], [8.215, 6.486, 5.52]], "Si": [[4.459, 6.149, 1.939], [1.648, 9.34, 4.909], [1.2, 6.656, 5.826], [5.965, 4.676, 10.651], [5.345, 7.18, 8.75], [10.38, 0.051, 6.447], [6.12, 7.854, 3.662], [1.454, 1.38, 10.336], [3.393, 5.452, 7.359], [2.682, 2.759, 8.039], [8.512, 4.362, 9.393], [10.578, 6.325, 0.137], [6.183, 2.918, 4.749], [7.977, 2.006, 10.06], [6.804, 1.303, 1.987], [0.085, 8.354, 2.445], [5.856, 8.61, 6.544], [7.573, 5.568, 4.296], [10.505, 2.559, 8.182], [2.314, 1.406, 5.405], [1.142, 3.841, 1.227], [3.058, 8.43, 7.446], [10.317, 5.56, 3.056], [8.005, 9.082, 2.105]], "Zr": [[5.164, 0.761, 6.916], [8.647, 1.691, 5.176], [1.716, 9.118, 10.412], [9.975, 0.747, 1.473], [5.532, 9.205, 0.676], [9.623, 4.971, 6.326], [9.236, 8.457, 5.267]]}}, "structure_relaxed_by_dft": {"cubic_cell_side_angstrom": 10.734, "positions_angstrom": {"Al": [[0.336, 2.811, 3.832], [3.23, 8.858, 2.399], [10.176, 7.922, 8.358], [2.987, 4.927, 10.332], [6.604, 5.399, 6.76], [4.04, 2.52, 0.659], [8.185, 9.901, 8.276], [7.784, 7.076, 10.182], [3.825, 4.878, 4.784]], "N": [[1.241, 0.066, 5.747], [6.22, 7.168, 7.271], [7.786, 8.24, 3.563], [9.857, 9.489, 7.428], [6.189, 6.118, 9.771], [9.656, 9.472, 1.888], [0.568, 10.728, 10.65], [9.857, 1.56, 6.984], [10.543, 6.851, 6.841], [10.478, 6.752, 1.859], [8.176, 1.555, 0.961], [4.923, 7.869, 2.347], [0.382, 4.165, 2.626], [7.184, 4.228, 5.263], [0.298, 8.54, 4.154], [6.577, 1.75, 5.923], [2.11, 8.152, 6.065], [0.409, 7.603, 9.924], [1.301, 2.077, 8.821], [9.333, 2.83, 9.4], [9.151, 10.49, 5.188], [2.842, 4.397, 8.542], [7.149, 3.583, 10.138], [2.45, 5.515, 5.912], [9.086, 5.733, 10.253], [6.79, 10.306, 2.003], [3.677, 6.978, 8.189]], "O": [[8.035, 4.855, 7.822], [0.994, 5.041, 0.085], [4.572, 3.886, 10.368], [2.215, 2.637, 6.471], [3.525, 6.319, 0.58], [1.901, 2.107, 4.01], [3.602, 9.568, 0.811], [6.844, 9.825, 7.05], [2.374, 9.385, 8.556], [3.611, 5.687, 3.232], [7.421, 8.102, 0.867], [6.122, 6.227, 3.954], [4.079, 1.901, 8.143], [4.699, 3.412, 4.357], [7.612, 0.623, 9.198], [5.733, 5.188, 1.501], [8.691, 5.294, 3.192], [3.01, 1.334, 10.716], [5.565, 8.624, 4.957], [1.59, 8.543, 1.782], [0.649, 2.349, 0.751], [4.434, 9.318, 7.057], [10.692, 4.115, 7.701], [5.407, 1.772, 1.355], [4.812, 4.976, 6.564], [6.998, 2.138, 3.428], [2.756, 3.726, 1.112], [3.841, 0.851, 5.512], [0.149, 5.945, 4.572], [9.97, 3.412, 5.061], [2.849, 9.62, 3.866], [9.973, 1.538, 3.303], [5.508, 8.648, 9.501], [8.433, 8.254, 9.036], [8.175, 6.471, 5.543]], "Si": [[4.45, 6.158, 1.937], [1.656, 9.342, 4.914], [1.191, 6.675, 5.812], [5.964, 4.679, 10.655], [5.344, 7.181, 8.756], [10.379, 0.054, 6.454], [6.124, 7.848, 3.658], [1.457, 1.374, 10.329], [3.383, 5.46, 7.353], [2.678, 2.764, 8.033], [8.511, 4.363, 9.386], [10.581, 6.326, 0.132], [6.166, 2.911, 4.746], [7.969, 2.008, 10.063], [6.814, 1.297, 1.987], [0.097, 8.346, 2.447], [5.862, 8.61, 6.544], [7.559, 5.552, 4.296], [10.502, 2.563, 8.182], [2.317, 1.403, 5.402], [1.142, 3.836, 1.228], [3.062, 8.441, 7.455], [10.31, 5.556, 3.053], [8.028, 9.081, 2.119]], "Zr": [[5.164, 0.759, 6.927], [8.634, 1.68, 5.164], [1.736, 9.113, 10.415], [9.98, 0.753, 1.471], [5.552, 9.235, 0.671], [9.629, 4.975, 6.331], [9.236, 8.455, 5.281]]}}, "run_times": ["melt and quench on the learned potential PET-MAD-S 1.6 (with VASP's single points, to correct its pressure), 6 runs (97 to 102 atoms): 12,302 to 13,001 s each on 4 vCPUs (AMD EPYC).", "r²SCAN+rVV10 relaxation in VASP, 6 runs (97 to 102 atoms): 250 to 347 s each on 16 vCPUs (AMD EPYC, Intel Xeon).", "r²SCAN response to a field in VASP, 4 runs (97 to 102 atoms): 670 to 1,845 s each on 16 vCPUs (AMD EPYC, Intel Xeon).", "r²SCAN+rVV10 force constants in VASP, 4 runs (97 to 102 atoms): 378 to 733 s each on 16 vCPUs (AMD EPYC).", "r²SCAN+rVV10 elastic constants in VASP, 6 runs (97 to 102 atoms): 517 to 846 s each on 16 vCPUs (AMD EPYC, Intel Xeon).", "HSE06 levels in VASP, 4 runs (97 to 102 atoms): 104 to 169 s each on 16 vCPUs (AMD EPYC, Intel Xeon).", "r²SCAN optical spectrum in VASP, 4 runs (97 to 102 atoms): 425 to 756 s each on 16 vCPUs (AMD EPYC, Intel Xeon)."]}